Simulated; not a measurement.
{"formula": "CrRuRhGa", "space_group": "F-43m", "property": "magnetic ground state among collinear orders", "method": {"name": "r²SCAN", "program": "dft", "known_error": "On metals of V to Ni other than oxides and halides in our tests, it told rightly whether a magnet has a net moment or is an antiferromagnet in 82 of 96, made strong magnets' net moments 14% too large on average, and gave moments to 13 of 22 that have no magnetic order. Its competing phases and elements may have used any of our builds. Put on one zero, their energies agreed within 0.13 meV per atom in nine of ten, but about one magnetic run in fifty ended in another state."}, "notes": ["The moments are spins alone, and a site's is that within a sphere whose radius is about 0.4 of its atom's shortest bond.", "Plain r²SCAN's moments in the antiferromagnetic metals that we tested were about right where the measured ones are large, but 1 to 2 μB too high where those are about 2 μB or less. Plain r²SCAN also gives moments, small or large, to many metals that have no magnetic order."], "caution": "Some of these results are doubtful; see the notes after them.", "structure": {"cell": {"a": 5.98}, "sites": [["Cr", "4a", 0, 0, 0], ["Ru", "4c", 0.25, 0.25, 0.25], ["Rh", "4d", 0.75, 0.75, 0.75], ["Ga", "4b", 0.5, 0.5, 0.5]], "relaxed_in": "r²SCAN", "starting_structure": "a calculated one from the Alexandria database"}, "values": {"magnetic_order": "antiferromagnetic", "kind_of_order_is_decided_in_this_method": true, "net_moment_μB_per_formula_unit": 0.0, "site_moments_μB": {"Cr": [2.43, -2.43]}, "list_of_orders": [{"order": "the ground state's order (spins opposed in 2/3 of the Cr–Cr pairs at 4.23 Å and 1/3 at 5.98 Å)", "energy_meV_per_magnetic_atom": -45}, {"order": "spins opposed in half of the Cr–Cr pairs at 4.23 Å and all at 5.98 Å", "energy_meV_per_magnetic_atom": -41}, {"order": "spins opposed in 2/3 of the Cr–Cr pairs at 4.23 Å and none at 5.98 Å", "energy_meV_per_magnetic_atom": -32}, {"order": "parallel spins", "energy_meV_per_magnetic_atom": 0}]}, "ground_state": {"method": "r²SCAN", "program": "dft", "energy_above_hull_meV_per_atom": 0}, "notes_on_the_results": {"notes": ["By their coarse meshes of k-points, the list's energies can be several meV off.", "Spins are opposed in 2/3 of the Cr–Cr pairs at 4.23 Å and in 1/3 at 5.98 Å.", "This is the lowest state found from six collinear starts. The list's distances and energies, per Cr, are from rougher runs with fewer k-points, on the structure relaxed from parallel spins. With the two compared states relaxed and with the full k-points, this state lies 45 meV per Cr below parallel spins. The list leaves out the state without moments, which lies at +1276."]}}